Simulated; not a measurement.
{"formula": "ZnSeO4", "space_group": "Cmcm", "property": "Seebeck coefficient against doping and temperature", "of": {"carriers": "holes"}, "method": {"name": "Boltzmann equation at a constant relaxation time, on r²SCAN's bands with spin–orbit coupling", "program": "The DFT code and BoltzTraP2 26.3.1", "known_error": "In our only tests with gaps over 1 eV in r²SCAN, on three oxides and TiCoSb, whose gaps reach 2.2 eV, it fell short of all 14 measured coefficients, typically by a third."}, "notes": ["BoltzTraP2 interpolated the bands from 166 k-points that symmetry leaves distinct, and misses further points near the edges by about 1 meV.", "Each mass is that of one parabolic band with as many holes and the same conductivity or Seebeck coefficient.", "The values without an axis are for grains of all orientations side by side.", "While one sign of carrier conducts, the coefficient depends on how the relaxation time changes with energy, and not on its length. The second set of values has scattering in proportion to the density of states, which in doped crystals missed measurements by more, nearly always falling short, and sometimes had the wrong sign.", "Doping only moves the Fermi level in the static crystal's bands, which is crude at 10²¹ per cm³. Phonon drag and polarons are left out, and whether the crystal can be so doped or so heated isn't calculated.", "The remaining notes are on the crystal's structure and ground state.", "The gap in r²SCAN is typically 20 to 30% too narrow, by our tests."], "caution": "Some of these results are doubtful; see the notes after them.", "structure": {"cell": {"a": 5.482, "b": 8.143, "c": 6.526}, "sites": [["Zn", "4a", 0, 0, 0], ["Se", "4c", 0, 0.3509, 0.25], ["O", "8f", 0, 0.2437, 0.0391], ["O", "8g", 0.2456, 0.4723, 0.25]], "relaxed_in": "r²SCAN", "starting_structure": "a calculated one from the Open Quantum Materials Database"}, "values": {"net_doping_per_cm3": [1e+18, 1e+19, 1e+20, 1e+21], "seebeck_coefficient_microvolt_per_K": {"300 K": [646, 448, 255, 97], "600 K": [742, 544, 347, 165], "900 K": [795, 596, 399, 208]}, "seebeck_coefficient_with_scattering_by_density_of_states_microvolt_per_K": {"300 K": [583, 386, 199, 55], "600 K": [678, 480, 284, 108], "900 K": [731, 533, 336, 148]}, "seebeck_coefficient_by_axis_microvolt_per_K": {"a": {"300 K": [648, 450, 257, 97], "600 K": [746, 548, 352, 172], "900 K": [810, 612, 415, 227]}, "b": {"300 K": [648, 451, 258, 99], "600 K": [744, 546, 350, 166], "900 K": [793, 594, 397, 204]}, "c": {"300 K": [642, 444, 252, 94], "600 K": [736, 538, 342, 159], "900 K": [784, 586, 388, 196]}}, "conductivity_over_relaxation_time_1e18_per_ohm_m_s": {"300 K": [0.013, 0.13, 1.3, 12], "600 K": [0.012, 0.12, 1.2, 11], "900 K": [0.01, 0.1, 1.0, 9.8]}, "conductivity_over_relaxation_time_by_axis_1e18_per_ohm_m_s": {"a": {"300 K": [0.01, 0.1, 1.0, 9.8], "600 K": [0.0097, 0.097, 0.96, 9.1], "900 K": [0.0088, 0.088, 0.88, 8.4]}, "b": {"300 K": [0.014, 0.14, 1.4, 13], "600 K": [0.013, 0.13, 1.3, 12], "900 K": [0.011, 0.11, 1.1, 11]}, "c": {"300 K": [0.015, 0.15, 1.5, 14], "600 K": [0.013, 0.13, 1.3, 12], "900 K": [0.011, 0.11, 1.1, 10]}}, "fermi_level_below_the_valence_band_top_eV": {"300 K": [-0.13, -0.07, 0.0, 0.1], "600 K": [-0.31, -0.19, -0.07, 0.08], "900 K": [-0.53, -0.35, -0.17, 0.03]}, "conductivity_mass_in_electron_masses": {"300 K": [2.1, 2.1, 2.2, 2.3], "600 K": [2.4, 2.4, 2.4, 2.5], "900 K": [2.7, 2.7, 2.7, 2.9]}, "seebeck_mass_in_electron_masses": {"300 K": [3.3, 3.3, 3.3, 3.5], "600 K": [3.4, 3.4, 3.4, 3.5], "900 K": [3.4, 3.4, 3.4, 3.4]}, "highest_power_factor_over_relaxation_time_1e10_W_per_m_K2_s": {"300 K": 12, "600 K": 30, "900 K": 42}, "doping_at_that_power_factor_per_cm3": {"300 K": 5e+20, "600 K": 1e+21, "900 K": 1e+21}, "seebeck_coefficient_at_that_power_factor_microvolt_per_K": {"300 K": 132, "600 K": 165, "900 K": 208}, "gap_of_these_bands_eV": 2.88}, "ground_state": {"method": "r²SCAN", "program": "dft", "energy_above_hull_meV_per_atom": 0, "magnetic_order": "none"}, "notes_on_the_results": {"notes": ["The bands have a gap of 2.88 eV, against a gap of 2.89 eV without spin–orbit coupling.", "Within 0.3 eV of their top, the valence bands have maxima at the zone-boundary point k = (0, 1, 0) (one valley, shared by 2 bands). Here k is in the reciprocal axes of the conventional cell. Valleys with a barrier of under 15 meV between them count as one.", "The highest power factor is sought among the dopings of 10¹⁷ to 10²¹ per cm³ that give the coefficient the carriers' own sign, and leave the Fermi level within 0.5 eV of the gap. At 600 and 900 K it is still rising at one of those limits."]}, "run_times": {"this_property": ["r²SCAN+SOC single point with band energies, 3 runs (12 atoms, 60 k-points): from 10 s (bands at 33 k-points) to 31 s (bands at 110 k-points) on 16 vCPUs (Intel Xeon), summing to 55 s.", "BoltzTraP2, band interpolation and Boltzmann transport (12 atoms, 9 bands, 166 irreducible k-points): 6 s on 4 vCPUs (AMD EPYC).", "BoltzTraP2, band interpolation and search for valleys (12 atoms, 9 bands, 166 irreducible k-points): 2 s on 4 vCPUs (AMD EPYC).", "Together these used 15 vCPU-minutes."]}}